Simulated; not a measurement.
{"formula": "La2MgMoO6", "space_group": "P-1", "property": "surface energy and band edges", "of": {"face": "(1 -1 1)", "termination": "2 O, with O at 0.78 Å beneath it as cut"}, "method": {"name": "r²SCAN+U (U = 2.7 eV on Mo) on a slab, with HSE06 for the band edges that are marked so", "program": "dft", "known_error": "Magnets with a gap are untested, and on ten faces of other crystals ionisation energies were on average 0.8 eV too low in r²SCAN and 0.4 eV off in HSE06, and up to 1.7 and 1.1 too low. No slab in those tests had a U."}, "notes": ["The slab was started in the crystal's magnetic order, and no other was tried at the face.", "The moments are sizes, for each element's outermost atoms, however deep those lie. Each is within a sphere whose radius is about 0.4 of its atom's shortest bond, so a change in that bond at the face changes the value by that alone.", "The cut breaks 13.5 La–O (2.48 to 3.14 Å), 4.5 Mg–O (2.10 Å) and 4.5 Mo–O (2.08 Å) bonds per nm², besides 13.5 La–O (3.18 to 3.31 Å) contacts, for the two new faces together.", "In the slab's middle, the orbitals that have a U started from the crystal's own filling. Near its faces they went on from a thinner slab's, which had started from that too. The free atoms were slightly shaken. The outer ions' other fillings weren't searched, and one may lie lower.", "The slab is bare and stoichiometric. A learned potential (PET-OMat) chose its cut and starting positions, from which r²SCAN+U relaxed it, with its middle held. A reconstruction may have been missed.", "The remaining notes are on the crystal's structure and ground state.", "The gap in r²SCAN+U may be too narrow, but a U on Mo or W can also open a gap in a crystal that is really a metal.", "r²SCAN+U can choose the wrong magnetic order, or give one to a crystal that really has none."], "caution": "Some of these results are doubtful; see the notes after them.", "structure": {"cell": {"a": 5.607, "b": 5.604, "c": 5.598, "alpha": 90.17, "beta": 118.8, "gamma": 119.79}, "sites": [["La", "2i", 0.4898, 0.7377, 0.2357], ["Mg", "1a", 0, 0, 0], ["Mo", "1g", 0, 0.5, 0.5], ["O", "2i", 0.0138, 0.6993, 0.8088], ["O", "2i", 0.0888, 0.8392, 0.3488], ["O", "2i", 0.4966, 0.3063, 0.1987]], "relaxed_in": "r²SCAN+U (U = 2.7 eV on Mo)", "starting_structure": "a calculated one from the Alexandria database", "slab": {"atoms": 120, "thickness_A": 17.1, "surface_cell": {"a": 7.91, "b": 11.25, "gamma": 90.7}}}, "values": {"surface_energy_J_per_m2": 1.22, "ionisation_energy_eV": 4.74, "electron_affinity_eV": 3.18, "ionisation_energy_hse06_eV": 4.68, "electron_affinity_hse06_eV": 2.89, "gap_at_face_eV": 1.56, "tensile_surface_stress_averaged_over_directions_N_per_m": 0.4, "outer_atoms_move_out_from_slab_middle_A": {"O": -0.19}, "moment_within_spheres_of_topmost_atoms_μB": {"Mo": 0.93}, "their_moment_within_spheres_in_the_crystal_μB": {"Mo": 1.07}}, "ground_state": {"method": "r²SCAN+U", "program": "dft", "energy_above_hull_meV_per_atom": 0, "magnetic_order": "antiferromagnetic"}, "notes_on_the_results": {"notes": ["In HSE06 the crystal and the slab may have their open shells in different states, so its band edges are less sure.", "The remaining notes are on the crystal's structure and ground state.", "Learned potentials relaxed some other structures of this formula and put them higher, and DFT didn't calculate them, so one may still be lower."]}, "run_times": {"this_property": ["The learned potential PET-OMat, first guess at the structure, which DFT may not use (20 atoms): 11 s on 4 vCPUs (AMD EPYC).", "The learned potential PET-OMat, screening and relaxations of candidate slabs, 3 runs (at most 96 atoms): from 94 s (1 face) to 4.5 min (12 faces) on 16 vCPUs (Intel Xeon), summing to 7.6 min.", "r²SCAN+U relaxation in a fixed cell, 11 runs (spin-polarised): from 37 s (20 atoms, 72 k-points, 5 steps) to 12 min (60 atoms, 6 k-points, cell with vacuum, 29 steps) on 16 vCPUs, summing to 52 min.", "r²SCAN+U single point, 14 runs (spin-polarised): from 11 s (20 atoms, 54 k-points) to 9.8 min (100 atoms, 12 k-points, cell with vacuum) on 16 vCPUs, summing to 41 min.", "r²SCAN+U single point with band energies, 3 runs (spin-polarised): from 10 s (20 atoms, 36 k-points, bands at 1 k-point) to 7.6 min (120 atoms, 6 k-points, bands at 17 k-points, cell with vacuum) on 16 vCPUs, summing to 15 min.", "HSE06 single point with band energies, 2 runs (20 atoms, 36 k-points, bands at 2 k-points, spin-polarised): 63 to 67 s each on 16 vCPUs.", "PBEsol+U single point, 2 runs (20 atoms, 12 k-points, spin-polarised): 7 to 8 s each on 4 vCPUs (AMD EPYC).", "PBEsol+U search for the lowest filling of the orbitals (20 atoms, 12 k-points, spin-polarised, light settings): 46 s on 4 vCPUs (AMD EPYC).", "HSE06 single point (80 atoms, 4 k-points, spin-polarised, cell with vacuum): 2.5 h on 32 vCPUs (AMD EPYC).", "Together these used 113 vCPU-hours.", "These runs were for 5 cuts of its faces together."]}}